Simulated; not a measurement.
{"formula": "Ca5Mn3Cl16", "space_group": "Cm", "property": "Bader charges", "method": {"name": "r²SCAN+U+rVV10 (U = 1.7 eV on Mn), with Bader's analysis of the density", "program": "our DFT code", "known_error": "In our tests on over 100 crystals, our DFT code's and VASP's mean charges of an element differed by 0.01 e in the median, and by about 0.3 e at most, in perchlorates, where our DFT code's match a calculation with all the electrons."}, "notes": ["A Bader charge is not an oxidation state: in a salt it's usually smaller, and in an alloy it also counts how the atoms share the space.", "Our own script averages the atoms' charges, and gives any maximum of the density on a bond between two like atoms of a non-metal or metalloid to those atoms.", "The remaining notes are on the crystal's structure and ground state.", "In our tests on five chlorides and bromides, the gap in r²SCAN with a U was up to 1.5 eV too narrow.", "r²SCAN+U+rVV10 can choose the wrong magnetic order, or give one to a crystal that really has none."], "caution": "The crystal's structure or ground state is in some doubt; see the notes after the results.", "values": {"mean_charges_e": {"Ca": 1.59, "Mn": 1.46, "Cl": -0.77}, "mean_basin_volumes_Å3": {"Ca": 13.0, "Mn": 11.5, "Cl": 32.8}}, "structure": {"cell": {"a": 13.392, "b": 7.713, "c": 12.263, "beta": 91.43}, "sites": [["Ca", "2a", 0, 0, 0], ["Ca", "2a", 0.1726, 0, 0.7364], ["Ca", "2a", 0.5043, 0, 0.2297], ["Ca", "4b", 0.4168, 0.2494, 0.5003], ["Mn", "2a", 0.6648, 0, 0.4994], ["Mn", "4b", 0.249, 0.2487, 0.0017], ["Cl", "2a", 0.1766, 0, 0.1164], ["Cl", "2a", 0.3252, 0, 0.8881], ["Cl", "2a", 0.3442, 0, 0.3672], ["Cl", "2a", 0.5115, 0, 0.6201], ["Cl", "2a", 0.6742, 0, 0.1122], ["Cl", "2a", 0.8211, 0, 0.3842], ["Cl", "2a", 0.8215, 0, 0.8894], ["Cl", "2a", 0.9944, 0, 0.63], ["Cl", "4b", 0.0842, 0.2681, 0.3775], ["Cl", "4b", 0.0956, 0.2401, 0.8779], ["Cl", "4b", 0.2474, 0.2636, 0.6176], ["Cl", "4b", 0.4069, 0.2567, 0.1203]], "relaxed_in": "r²SCAN+U+rVV10 (U = 1.7 eV on Mn)", "starting_structure": "a calculated one from the Alexandria database"}, "ground_state": {"method": "r²SCAN+U+rVV10", "program": "our DFT code", "energy_above_hull_meV_per_atom": 30, "magnetic_order": "ferrimagnetic", "kind_of_order_is_decided_in_this_method": false}, "notes_on_the_results": {"notes": ["The remaining notes are on the crystal's structure and ground state.", "The magnetic order is undecided, since the lowest states are too close to rank with confidence."]}, "run_times": {"this_property": ["Our DFT code, r²SCAN+U+rVV10 single point with Bader charges (24 atoms, 72 k-points, spin-polarised): 2.8 min on 16 vCPUs (Intel Xeon)."]}}